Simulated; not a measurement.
{"formula": "Sb2OF8", "space_group": "P2/c", "property": "effective masses", "method": {"name": "r²SCAN+rVV10 without spin–orbit coupling or phonons, as the bare bands' conductivity masses, averaged over each edge's carriers at 300 K", "program": "The DFT code and BoltzTraP2 26.3.1", "known_error": "We have no test on bands as narrow as its holes', whose masses depend strongly on the functional, and whose real carriers often hop as small polarons, while in our tests the electrons' masses of 12 semiconductors were 8% off HSE06's."}, "notes": ["A carrier's mass is the harmonic mean over directions.", "The distance to the next band is the least at one k-point, among the states within 0.1 eV of the edge.", "A density-of-states mass gives the effective density of states at 300 K, and can lie under the conductivity mass where a band isn't parabolic.", "Values are capped at 50 mₑ. A heavier mass is only rough, and the interpolation's noise can make it far too light.", "Coordinates of k are in the reciprocal axes of the conventional cell.", "The remaining notes are on the crystal's structure and ground state.", "The gap of a halide in r²SCAN+rVV10 is typically 25 to 35% too narrow, by our tests."], "caution": "Some of these results are doubtful; see the notes after them.", "values": {"electron_mass_mₑ": 1.1, "electron_masses_by_direction_mₑ": {"at 5° from [10−1]": 0.92, "along b": 1.0, "at 28° from the normal to the bc plane": 1.3}, "electron_density_of_states_mass_mₑ": 1.0, "effective_density_of_conduction_states_at_300_K_per_cm3": 2.5e+19, "conduction_bottom_at": "Γ", "distance_to_the_next_conduction_band_eV": 0.11, "hole_mass_mₑ": 37, "hole_masses_by_direction_mₑ": {"at 2° from a": 15, "along b": "over 50", "at 2° from the normal to the ab plane": "over 50"}, "hole_density_of_states_mass_mₑ": 19, "effective_density_of_valence_states_at_300_K_per_cm3": 2.1e+21, "valence_top_at": "zone-boundary point k = (0, 0.5, 0)", "distance_to_the_next_valence_band_eV": 0.0}, "structure": {"cell": {"a": 8.007, "b": 4.954, "c": 15.787, "beta": 106.1}, "sites": [["Sb", "4g", 0.0156, 0.0565, 0.154], ["Sb", "4g", 0.4174, 0.2582, 0.625], ["O", "4g", 0.1901, 0.0889, 0.6142], ["F", "2e", 0, 0.7731, 0.25], ["F", "2f", 0.5, 0.9056, 0.25], ["F", "4g", -0.0046, 0.4055, 0.1112], ["F", "4g", 0.1726, 0.0879, 0.928], ["F", "4g", 0.156, 0.185, 0.275], ["F", "4g", 0.3335, 0.4057, 0.5131], ["F", "4g", 0.3447, 0.552, 0.6811], ["F", "4g", 0.3567, 0.3942, 0.8488], ["F", "4g", 0.4914, 0.0682, 0.0892]], "relaxed_in": "r²SCAN+rVV10", "starting_structure": "a calculated one from the Materials Project"}, "ground_state": {"method": "r²SCAN+rVV10", "program": "dft", "energy_above_hull_meV_per_atom": 60, "magnetic_order": "none"}, "notes_on_the_results": {"notes": ["Holes, whose edge lies at the zone-boundary point k = (0, 0.5, 0): 14.7 mₑ at 2° from a, 160 along b and 170 at 2° from the normal to the ab plane, with a harmonic mean of 37.4. Their density-of-states mass, with all bands and valleys, is 18.9 mₑ. At the edge's own wavevector, the next band lies 0.02 eV lower. Among the states within 0.1 eV of the edge, that vertical distance falls to zero.", "HSE06 puts the valence top at Γ, so the holes' masses may differ from these.", "The remaining notes are on the crystal's structure and ground state.", "The crystal's relaxation moved far from the starting structure."]}, "run_times": {"this_property": ["r²SCAN+rVV10 single point with band energies, 6 runs (44 atoms, 18 k-points): from 18 s (bands at 14 k-points) to 4.2 min (bands at 320 k-points) on 16 vCPUs (Intel Xeon), summing to 13 min.", "BoltzTraP2, band interpolation and Boltzmann transport (44 atoms, 14 bands, 270 irreducible k-points): 13 s on 4 vCPUs (AMD EPYC).", "Together these used 3.5 vCPU-hours."]}}